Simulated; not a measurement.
{"formula": "Y2Pt6CuB", "space_group": "R-3m", "property": "Bader charges", "method": {"name": "r²SCAN, with Bader's analysis of the density", "program": "our DFT code", "known_error": "In our tests on over 100 crystals, our DFT code's and VASP's mean charges of an element differed by 0.01 e in the median, and by about 0.3 e at most, in perchlorates, where our DFT code's match a calculation with all the electrons."}, "notes": ["A Bader charge is not an oxidation state: in a salt it's usually smaller, and in an alloy it also counts how the atoms share the space.", "Our own script averages the atoms' charges, and gives any maximum of the density on a bond between two like atoms of a non-metal or metalloid to those atoms.", "Electrons between the atoms, as in an electride, count as an atom's unless the density has a maximum there.", "The values leave out spin–orbit coupling."], "values": {"mean_charges_e": {"Y": 1.88, "Pt": -0.72, "Cu": 0.12, "B": 0.4}, "mean_basin_volumes_Å3": {"Y": 14.7, "Pt": 21.3, "Cu": 11.8, "B": 5.2}}, "structure": {"cell": {"a": 5.518, "c": 19.79}, "sites": [["Y", "6c", 0, 0, 0.2928], ["Pt", "18h", 0.163, 0.837, 0.0998], ["Cu", "3a", 0, 0, 0], ["B", "3b", 0, 0, 0.5]], "relaxed_in": "r²SCAN", "starting_structure": "a calculated one from the Alexandria database"}, "ground_state": {"method": "r²SCAN", "program": "our DFT code", "energy_above_hull_meV_per_atom": 72, "magnetic_order": "none"}, "run_times": {"this_property": ["Our DFT code, r²SCAN single point with Bader charges (10 atoms, 675 k-points): 53 s on 4 vCPUs (AMD EPYC)."]}}